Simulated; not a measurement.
{"formula": "NpSi2", "space_group": "I4_1/amd", "property": "plasma frequency and Fermi velocity", "method": {"name": "r²SCAN", "program": "The DFT code and BoltzTraP2 26.3.1", "known_error": "In our tests on 28 metals, its plasma frequencies missed the measured ones by 13% in the median and were mostly too high, most of all in the magnets Fe and FeSn, at 1.7 and 2.6 times the measured."}, "notes": ["BoltzTraP2 interpolated the bands from 5310 irreducible k-points. The sums over the Fermi surface are at 300 K, without spin–orbit coupling. The plasma frequency is Drude's, unscreened. All electrons are taken to have one mean free path λ, which isn't calculated. Correlations that make electrons heavier are left out.", "In reality an actinide's 5f bands are much changed by spin–orbit coupling and by correlation, which are left out, so these figures are only a rough guide wherever those bands reach the Fermi level.", "These are the figures of the magnetic order that is given, and can change much with that order.", "The remaining notes are on the crystal's structure and ground state.", "A partly filled 5f shell has several states in r²SCAN, and a calculation can end in one that is up to 0.1 eV per atom above the lowest, with another gap and another ranking of the magnetic orders. In our tests, r²SCAN's volumes for metals with moments on uranium, plutonium or americium ran from 6% too small to 15% too large.", "The ground state's moments on neptunium are the spins alone, without the orbital moments that spin–orbit coupling brings. The real moments on neptunium, and their order, may be quite different, and in many such metals they vanish.", "DFT can miss strong correlation in the 5f bands of neptunium, so the real states at the Fermi level may be quite different.", "r²SCAN can give a metal moments that are too large, or that the real one lacks, and can choose the wrong order."], "caution": "The crystal's structure or ground state is in some doubt; see the notes after the results.", "structure": {"origin_choice": 2, "cell": {"a": 4.01, "c": 14.166}, "sites": [["Np", "4a", 0, 0.75, 0.125], ["Si", "8e", 0, 0.25, 0.2919]], "relaxed_in": "r²SCAN", "starting_structure": "a calculated one from the Materials Project"}, "values": {"plasma_frequency_eV": 2.86, "rms_fermi_velocity_1e5_m_per_s": 2.92, "resistivity_times_mean_free_path_1e-16_ohm_m2": 19.5, "lowest_plasma_frequency_eV": 2.74, "highest_plasma_frequency_eV": 3.1, "resistivity_times_mean_free_path_along_best_axis_1e-16_ohm_m2": 18.4, "resistivity_times_mean_free_path_along_worst_axis_1e-16_ohm_m2": 20.0}, "ground_state": {"method": "r²SCAN", "program": "dft", "energy_above_hull_meV_per_atom": 0, "magnetic_order": "antiferromagnetic"}, "notes_on_the_results": {"notes": ["The plasma frequency is 2.74 eV in the ab plane and 3.10 along c, with a root mean square of 2.86.", "The resistivity times λ is 20.0 × 10⁻¹⁶ Ω m² in the ab plane and 18.4 along c, with a harmonic mean of 19.5.", "The remaining notes are on the crystal's structure and ground state.", "In its magnetic order, a distortion strains the crystal by up to 0.4% and shifts atoms by up to 0.06 Å, which is averaged out in the structure that is given."]}, "run_times": {"this_property": ["r²SCAN single point with band energies, 17 runs (12 atoms, 420 k-points, spin-polarised): from 88 s (bands at 320 k-points) to 2.8 min (bands at 654 k-points) on 16 vCPUs (AMD EPYC), summing to 35 min.", "BoltzTraP2, band interpolation and Boltzmann transport, 4 runs (12 atoms): from 3 s (12 bands, 104 irreducible k-points) to 22 s (14 bands, 1,962 irreducible k-points) on 4 vCPUs (AMD EPYC), summing to 35 s.", "BoltzTraP2, band interpolation and Boltzmann transport (12 atoms, 14 bands, 5,310 irreducible k-points): 2.3 min on 32 vCPUs (AMD EPYC).", "Together these used 11 vCPU-hours."]}}